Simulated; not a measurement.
{"formula": "C16H19FO", "space_group": "P2_1", "property": "band gap", "method": {"name": "HSE06, without phonons or spin–orbit coupling, but for the values that name the coupling", "program": "dft", "known_error": "In our tests on crystals of molecules or rare-gas atoms, HSE06's gap was 2 to 4.6 eV narrower than our G₀W₀'s and 3.8 narrower than one measured band gap, though 0.3 above one edge of absorption."}, "notes": ["Coordinates of k are in the reciprocal axes of the conventional cell."], "values": {"band_gap_eV": 4.8, "gap_type": "indirect", "valence_top_at": "zone-boundary point k = (0.5, 0, −0.5)", "conduction_bottom_at": "zone-boundary point k = (0, 0, 0.5)", "least_direct_gap_eV": 4.85, "least_direct_gap_at": "zone-boundary point k = (0, 0, 0.5)", "band_gap_with_spin_orbit_eV": 4.8}, "structure": {"cell": {"a": 8.705, "b": 7.649, "c": 9.803, "beta": 111.4}, "sites": [["C", "2a", 0.0248, 0, 0.1503], ["C", "2a", 0.0287, 0.6357, 0.7835], ["C", "2a", 0.0576, 0.3096, 0.2365], ["C", "2a", 0.0565, 0.3402, 0.8764], ["C", "2a", 0.1126, 0.7701, 0.5054], ["C", "2a", 0.166, 0.6096, 0.7418], ["C", "2a", 0.1917, 0.3146, 0.8366], ["C", "2a", 0.2213, 0.7573, 0.6683], ["C", "2a", 0.247, 0.4474, 0.7679], ["C", "2a", 0.3551, 0.7294, 0.12], ["C", "2a", 0.4018, 0.4106, 0.7343], ["C", "2a", 0.4056, 0.2334, 0.6591], ["C", "2a", 0.4033, 0.7386, 0.6897], ["C", "2a", 0.4125, 0.6758, 0.2804], ["C", "2a", 0.4357, 0.5591, 0.6444], ["C", "2a", 0.4483, 0.8942, 0.1187], ["H", "2a", -0.0175, 0.7826, 0.4891], ["H", "2a", 0.0249, 0.9116, 0.8292], ["H", "2a", 0.0153, 0.235, 0.9289], ["H", "2a", 0.101, 0.3546, 0.35], ["H", "2a", 0.1314, 0.0209, 0.12], ["H", "2a", 0.1235, 0.6535, 0.4452], ["H", "2a", 0.1637, 0.3015, 0.2029], ["H", "2a", 0.1467, 0.8834, 0.4545], ["H", "2a", 0.2081, 0.8795, 0.7212], ["H", "2a", 0.223, 0.7463, 0.0625], ["H", "2a", 0.2559, 0.1906, 0.8614], ["H", "2a", 0.3316, 0.1369, 0.6899], ["H", "2a", 0.3418, 0.7457, 0.3351], ["H", "2a", 0.3551, 0.2441, 0.5398], ["H", "2a", 0.3631, 0.5357, 0.5286], ["H", "2a", 0.3966, 0.6339, 0.057], ["H", "2a", 0.3982, 0.5361, 0.2938], ["H", "2a", 0.4352, 0.8342, 0.6213], ["H", "2a", 0.4817, 0.7612, 0.8043], ["O", "2a", 0.4153, 0.998, 0.0188], ["F", "2a", 0.3975, 0.0503, 0.3446]], "relaxed_in": "r²SCAN+rVV10", "starting_structure": "a measured one from the Crystallography Open Database"}, "ground_state": {"method": "r²SCAN+rVV10", "program": "dft", "energy_above_hull_meV_per_atom": 132, "band_gap_eV": 3.76, "magnetic_order": "none"}, "notes_on_the_results": {"notes": ["Spin–orbit coupling doesn't change the gap in r²SCAN on this structure, and so is taken not to change HSE06's.", "The remaining notes are on the crystal's structure and ground state.", "Its volume ends 6% smaller than in the measured structure from which it began. The calculation leaves out thermal and zero-point expansion."]}, "run_times": {"this_property": ["HSE06 single point with band energies (74 atoms, 12 k-points, bands at 8 k-points): 29 s on 16 vCPUs (AMD EPYC).", "r²SCAN single point, 2 runs (74 atoms): 11 s (3×3×3 k-mesh) and 21 s (72 k-points) on 16 vCPUs.", "r²SCAN single point with band energies, 2 runs (74 atoms, 3×3×3 k-mesh): 21 s (bands at 37 k-points) and 50 s (bands at 57 k-points) on 16 vCPUs.", "r²SCAN+SOC single point with band energies (74 atoms, 3×3×3 k-mesh, with a search for the band edges over many further k-points): 2.3 min on 16 vCPUs (Intel Xeon).", "Together these used 72 vCPU-minutes.", "Of these, the runs added for a study of the band edges with spin–orbit coupling (methods run: r²SCAN, r²SCAN+SOC) used 64 vCPU-minutes.", "A calculation may also rest on runs that weren't added for it."]}}